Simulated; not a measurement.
{"formula": "Cs2SrEuBi2", "space_group": "P-4m2", "property": "effective masses", "method": {"name": "r²SCAN+rVV10 without spin–orbit coupling or phonons, as the bare bands' conductivity masses, averaged over each edge's carriers at 300 K", "program": "The DFT code and BoltzTraP2 26.3.1", "known_error": "We have no test on magnets or on bands as narrow as its holes', whose masses depend strongly on the functional, and whose real carriers often hop as small polarons."}, "notes": ["A carrier's mass is the harmonic mean over directions.", "The distance to the next band is the least at one k-point, among the states within 0.1 eV of the edge.", "The moments are held in their order, which a real crystal may have lost at 300 K. Another order, even of nearly the same energy, can halve or double a heavy mass.", "Values are capped at 50 mₑ. A heavier mass is only rough, and the interpolation's noise can make it far too light.", "r²SCAN+rVV10 puts europium's filled 4f states too high, so the holes here may be theirs where a real crystal's aren't.", "The remaining notes are on the crystal's structure and ground state.", "r²SCAN can make the volume of a compound of divalent Eu 5% too small.", "r²SCAN puts europium's filled 4f states too high, so the real gap may be much wider than r²SCAN's.", "The ground state's two gaps alone don't show whether spin–orbit coupling has inverted the bands.", "With spin–orbit coupling a gap in r²SCAN+rVV10 is usually too narrow, unless the bands are inverted, so it needn't be nearer the real one than the gap without.", "r²SCAN+rVV10 can choose the wrong magnetic order, or give one to a crystal that really has none."], "caution": "Some of these results are doubtful; see the notes after them.", "structure": {"cell": {"a": 5.688, "c": 8.94}, "sites": [["Cs", "2g", 0, 0.5, 0.3674], ["Sr", "1a", 0, 0, 0], ["Eu", "1b", 0.5, 0.5, 0], ["Bi", "2g", 0, 0.5, 0.8017]], "relaxed_in": "r²SCAN+rVV10", "starting_structure": "a calculated one from the Open Quantum Materials Database"}, "values": {"electron_mass_mₑ": 0.25, "electron_masses_by_direction_mₑ": {"in the ab plane": 0.23, "along c": 0.3}, "electron_density_of_states_mass_mₑ": 0.25, "effective_density_of_conduction_states_at_300_K_per_cm3": 3.1e+18, "distance_to_the_next_conduction_band_of_its_spin_eV": 0.41, "hole_mass_mₑ": "over 50", "hole_masses_by_direction_mₑ": {"in the ab plane": "over 50", "along c": "over 50"}, "hole_density_of_states_mass_mₑ": "over 50", "distance_to_the_next_valence_band_of_its_spin_eV": 0.0}, "ground_state": {"method": "r²SCAN+rVV10", "program": "dft", "energy_above_hull_meV_per_atom": 1, "magnetic_order": "antiferromagnetic"}, "notes_on_the_results": {"notes": ["Spin–orbit coupling, which is left out, takes much of r²SCAN+rVV10's gap, so the real masses may be far from these, and even several times lighter.", "Holes: 460 mₑ in the ab plane and 570 along c, with a harmonic mean of 490. Their density-of-states mass, with all bands and valleys, is 62 mₑ. At the edge's own wavevector, the next band of its spin lies 0.01 eV lower. Among the states within 0.1 eV of the edge, that vertical distance falls to zero.", "The gap of these bands, 0.34 eV, is well under HSE06's, 1.35, so a light band's mass is probably too light.", "The magnetic cell is twice as large as the crystal's primitive cell. That folds the bands, so the next band can be the same one, brought from another wavevector."]}, "run_times": {"this_property": ["r²SCAN+rVV10 single point with band energies, 6 runs (12 atoms, 96 k-points, spin-polarised): from 27 s (bands at 18 k-points) to 2.5 min (bands at 320 k-points) on 16 vCPUs (Intel Xeon), summing to 7.1 min.", "BoltzTraP2, band interpolation and Boltzmann transport (12 atoms, 16 bands, 98 irreducible k-points): 10 s on 4 vCPUs (AMD EPYC).", "Together these used 1.9 vCPU-hours."]}}